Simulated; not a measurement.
{"formula": "AuRhF5", "space_group": "C2/c", "property": "magnetic ordering temperature, exchange couplings and magnons", "method": {"name": "r²SCAN fit to collinear orders' energies, with a classical Monte Carlo", "program": "The DFT code and UppASD 6.0.2", "known_error": "On insulators in our tests, it came within a quarter of the measured ordering temperature for 8 of 17, and was mostly too high."}, "notes": ["The couplings are from the energies of collinear orders, with the relaxed crystal held. 16 runs were made, in cells of up to 28 atoms. The k-meshes have 40 to 100 points.", "The Curie–Weiss temperature is much rougher than an ordering temperature, and can have the wrong sign where couplings compete.", "A coupling's neighbours are the number of such pairs that an atom of its first site has, on average.", "With the same couplings, quantum spins S would have mean-field and Curie–Weiss temperatures (S + 1)/S times as large as these classical ones.", "The values leave out spin–orbit coupling.", "The remaining notes are on the crystal's structure and ground state.", "r²SCAN can choose the wrong magnetic order, or give one to a crystal that really has none."], "caution": "The crystal's structure or ground state is in some doubt; see the notes after the results.", "structure": {"cell": {"a": 6.219, "b": 9.477, "c": 7.318, "beta": 102.2}, "sites": [["Au", "4e", 0, 0.3619, 0.25], ["Rh", "4a", 0, 0, 0], ["F", "4e", 0, 0.9194, 0.25], ["F", "8f", 0.0684, 0.1958, 0.4469], ["F", "8f", 0.1781, 0.4729, 0.9227]], "relaxed_in": "r²SCAN", "starting_structure": "a calculated one from the Alexandria database"}, "values": {"curie_temperature_K": 64, "mean_field_temperature_K": 93, "curie_weiss_temperature_K": 93, "model_keeps_the_order": true, "magnon_bandwidth_meV": 77, "spin_wave_stiffness_meV_Å2": 160, "exchange_stiffness_pJ_per_m": 0.61, "mean_spins_with_what_they_induce_μB": {"Au": 1.0}, "chief_couplings": [{"pair": "Au–Au", "distance_Å": 4.5, "neighbours": 2, "J_meV": 0.28}, {"pair": "Au–Au", "distance_Å": 4.77, "neighbours": 2, "J_meV": 2.65}, {"pair": "Au–Au", "distance_Å": 5.67, "neighbours": 4, "J_meV": 1.31}, {"pair": "Au–Au", "distance_Å": 5.69, "neighbours": 2, "J_meV": -0.01}, {"pair": "Au–Au", "distance_Å": 7.02, "neighbours": 2, "J_meV": 6.49}, {"pair": "Au–Au", "distance_Å": 7.32, "neighbours": 2, "J_meV": -0.07}]}, "ground_state": {"method": "r²SCAN", "program": "dft", "energy_above_hull_meV_per_atom": 99, "magnetic_order": "ferromagnetic"}, "notes_on_the_results": {"notes": ["They are fitted to E = −Σ J e·e over pairs of unit vectors, so a positive J favours parallel spins. There are 7 couplings, out to 7.3 Å, which take in those of longer bonds. Of the couplings, 1 is too small to tell from none, and taken as none. The fit misses the energies by 0.01 meV per spin, where those energies span 19 meV per spin.", "All of one atom's couplings add up to: Au +23.9 meV.", "In the model this order is stable against every small turn, so no spiral, canting or other order lies lower.", "The magnons are from linear spin-wave theory without anisotropy. Their stiffness is the geometric mean of three principal values that run from 30 to 670 meV Å².", "The remaining notes are on the crystal's structure and ground state.", "Without a U, the gap in r²SCAN of a compound with moments on an open d shell can be several times too narrow."]}, "run_times": {"this_property": ["r²SCAN single point, 16 runs (spin-polarised): from 11 s (14 atoms, 100 k-points) to 29 s (28 atoms, 60 k-points) on 16 vCPUs (AMD EPYC), summing to 5.1 min.", "UppASD, classical Heisenberg Monte Carlo temperature scan with the model's ground state and spin waves (2 spins and 14 couplings per cell, supercells of some thousands of spins): 18 s on 16 vCPUs (AMD EPYC).", "Together these used 86 vCPU-minutes."]}}